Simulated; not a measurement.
{"formula": "Cs3ThBr7", "space_group": "Cm", "property": "orbital make-up of the electronic states", "method": {"name": "r²SCAN+rVV10, with Löwdin's projections of the states", "program": "our DFT code", "known_error": "In our tests on 61 crystals, our DFT code and VASP agreed within 0.05 eV on a centre and 1 point on a share nine times in ten, but another choice of orbitals often changes a share by 10 to 60% of itself, and typically moves a centre by 0.1 eV, or by 0.3 for an early metal's d and 0.7 for a metal's p."}, "notes": ["Our DFT code projects the states on free atoms' orbitals, made orthogonal by Löwdin's method, and our own script averages over energy, so counts and shares are approximate.", "A shell's centre is the mean energy of the middle 80% of its filled states, over all its element's atoms, and its marks are the means around their 10% and 90% points. Its count includes its share of the bonds, so a formally empty shell has one too.", "Energies are from the valence-band top, and states are counted down to −12 eV, or −17 for Cs 5p, Th 6d and Br 4p. A shell may have gaps between its marks, so its centre is a mean and needn't be a level. Weight in a distant band can pull a mark far out, and the centre too.", "The shares of the highest filled and the lowest empty state are means over any states that are degenerate with them. Those within 0.3 eV can differ, since a flatter band nearby can outweigh that state.", "In reality the 5f states of Th are much changed by spin–orbit coupling and by correlation, which are left out, so their figures are only a rough guide.", "The rest of the states lies in shells that aren't named, such as most elements' outer s, or in no orbital, as between the atoms. Most metals' empty p shells aren't projected on, so their neighbours' counts and shares take in part of that weight.", "The empty d shell of Cs isn't projected on, so the other atoms' shares take in part of that weight.", "The d shell of Th is wide enough to take in part of the neighbours' states, so its weight in the filled states can be too high.", "The f shell of Th is empty in the free atom, so its count is mixed in from other states, and its weight in the filled states depends much on the projection.", "r²SCAN puts the empty f levels of Th too low, so their share of the lowest empty states can be too high.", "These states are calculated without spin–orbit coupling, which would split Br 4p, Cs 5p, Th 5f and Th 6d.", "The remaining notes are on the crystal's structure and ground state.", "The gap of a halide in r²SCAN+rVV10 is typically 25 to 35% too narrow, by our tests.", "With spin–orbit coupling a gap in r²SCAN+rVV10 is usually too narrow, so it needn't be nearer the real one than the gap without."], "structure": {"cell": {"a": 12.094, "b": 10.731, "c": 9.232, "beta": 127.94}, "sites": [["Cs", "2a", 0, 0, 0], ["Cs", "4b", 0.0192, 0.2825, 0.6063], ["Th", "2a", 0.5637, 0, 0.1572], ["Br", "2a", 0.3677, 0, 0.2364], ["Br", "2a", 0.7172, 0, 1.0136], ["Br", "2a", 0.8509, 0, 0.5228], ["Br", "4b", 0.126, 0.2487, 0.317], ["Br", "4b", 0.3743, 0.168, 0.8486]], "relaxed_in": "r²SCAN+rVV10", "starting_structure": "a calculated one from the Alexandria database"}, "values": {"filled_shells": {"Cs 5p": {"electrons_per_atom": 6.0, "centre_eV": -7.04, "lower_mark_eV": -7.2, "upper_mark_eV": -7.0}, "Th 6d": {"electrons_per_atom": 2.1, "centre_eV": null, "lower_mark_eV": null, "upper_mark_eV": -1.9}, "Th 5f": {"electrons_per_atom": 0.6, "centre_eV": -1.37, "lower_mark_eV": -1.8, "upper_mark_eV": -0.9}, "Br 4p": {"electrons_per_atom": 5.5, "centre_eV": -1.49, "lower_mark_eV": -2.5, "upper_mark_eV": -0.5}}, "shares_within_0.3_eV_of_the_valence_band_top_percent": {"Br 4p": 98, "the rest": 1}, "shares_within_0.3_eV_of_the_conduction_band_bottom_percent": {"Th 5f": 91, "Br 4p": 4, "Th 6d": 2, "the rest": 3}, "shares_of_the_highest_filled_state_percent": {"Br 4p": 98, "the rest": 1}, "shares_of_the_lowest_empty_state_percent": {"Th 5f": 95, "Br 4p": 2, "the rest": 3}}, "ground_state": {"method": "r²SCAN+rVV10", "program": "our DFT code", "energy_above_hull_meV_per_atom": 66, "magnetic_order": "none"}, "notes_on_the_results": {"notes": ["Part of Th 6d lies far down, among the s bands, which pull its lower mark down to −13.6 eV, and can pull its centre too, which comes out at −3.55 eV, so neither is given as a value.", "The highest energy at which Cs 5p holds most of the states is −6.88 eV, and the next band begins 3.80 eV above that."]}, "run_times": {"this_property": ["Our DFT code, r²SCAN+rVV10 single point with density of states (11 atoms, 4×4×4 k-mesh, 8×8×8 k-mesh for the density of states): 64 s on 16 vCPUs (Intel Xeon)."]}}